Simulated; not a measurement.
{"formula": "ZrCo3Ga2", "space_group": "P-3m1", "property": "orbital make-up of the electronic states", "method": {"name": "r²SCAN, with Löwdin's projections of the states", "program": "our DFT code", "known_error": "In our tests on 61 crystals, our DFT code and VASP agreed within 0.05 eV on a centre and 1 point on a share nine times in ten, but another choice of orbitals often changes a share by 10 to 60% of itself, and typically moves a centre by 0.1 eV, or by 0.3 for an early metal's d and 0.7 for a metal's p."}, "notes": ["Our DFT code projects the states on free atoms' orbitals, made orthogonal by Löwdin's method, and our own script averages over energy, so counts and shares are approximate.", "A shell's centre is the mean energy of the middle 80% of its filled states, over all its element's atoms, and its marks are the means around their 10% and 90% points. Its count includes its share of the bonds, so a formally empty shell has one too.", "Energies are from the Fermi level, and states are counted down to −12 eV, or −17 for Zr 4d, Ga 4s and Ga 4p. A shell may have gaps between its marks, so its centre is a mean and needn't be a level. Weight in a distant band can pull a mark far out, and the centre too.", "Densities of states are of both spins, and are converged to about 5%, except beside narrow peaks and in dips. Those at the Fermi level are averaged over about 0.1 eV, so beside a steep edge they take in its tail.", "The rest of the states lies in shells that aren't named, such as most elements' outer s, or in no orbital, as between the atoms. Most metals' empty p shells aren't projected on, so their neighbours' counts and shares take in part of that weight.", "The remaining notes are on the crystal's structure and ground state.", "r²SCAN puts the magnetic metals Cr, Fe and Co too low in energy beside many of their compounds, so one that has been made can seem unstable, most of all where that element is among its competing phases.", "r²SCAN can give a metal moments that are too large, or that the real one lacks, and can choose the wrong order."], "caution": "The crystal's structure or ground state is in some doubt; see the notes after the results.", "structure": {"cell": {"a": 4.212, "c": 10.331}, "sites": [["Zr", "2d", "1/3", "2/3", 0.1713], ["Co", "2c", 0, 0, 0.2639], ["Co", "2d", "1/3", "2/3", 0.4243], ["Co", "2d", "1/3", "2/3", 0.9161], ["Ga", "1a", 0, 0, 0], ["Ga", "1b", 0, 0, 0.5], ["Ga", "2d", "1/3", "2/3", 0.6643]], "relaxed_in": "r²SCAN", "starting_structure": "a calculated one from the Alexandria database"}, "values": {"filled_shells": {"Zr 4d": {"electrons_per_atom": 3.3, "centre_eV": -2.91, "lower_mark_eV": -6.0, "upper_mark_eV": -1.1}, "Co 3d": {"electrons_per_atom": 7.9, "centre_eV": -2.1, "lower_mark_eV": -3.7, "upper_mark_eV": -0.9}, "Ga 4s": {"electrons_per_atom": 1.1, "centre_eV": -7.48, "lower_mark_eV": -9.7, "upper_mark_eV": -3.5}, "Ga 4p": {"electrons_per_atom": 2.5, "centre_eV": -3.77, "lower_mark_eV": -7.3, "upper_mark_eV": -1.2}}, "states_at_the_fermi_level_per_eV_per_atom": 0.28, "mean_states_per_eV_per_atom_in_ranges_from_the_fermi_level": {"−1.5 to 0 eV": 1.0, "−0.3 to 0 eV": 0.33, "0 to 0.3 eV": 0.29, "0 to 1.5 eV": 0.57}, "shares_at_the_fermi_level_percent": {"Co 3d": 58, "Ga 4p": 17, "Zr 4d": 14, "Ga 4s": 2, "the rest": 9}, "states_at_the_fermi_level_per_eV_per_atom_of_its_element": {"Zr 4d": 0.24, "Co 3d": 0.32, "Ga 4s": 0.017, "Ga 4p": 0.14}}, "ground_state": {"method": "r²SCAN", "program": "our DFT code", "energy_above_hull_meV_per_atom": 36, "magnetic_order": "antiferromagnetic"}, "notes_on_the_results": {"notes": ["Within 1.5 eV of the Fermi level the density of states, per eV and atom and averaged over about 0.1 eV, is highest (2.22) at −1.40 eV. Within 1.5 eV of the Fermi level it is lowest (0.28) at the Fermi level.", "The remaining notes are on the crystal's structure and ground state.", "In its magnetic order, a distortion strains the crystal by up to 2.6% and shifts atoms by up to 0.04 Å, which is averaged out in the structure that is given."]}, "run_times": {"this_property": ["Our DFT code, r²SCAN single point with density of states (24 atoms, 160 k-points, 1,008-point k-mesh for the density of states, spin-polarised): 12 min on 16 vCPUs (AMD EPYC)."]}}